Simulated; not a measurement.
{"material": "amorphous Nb₂O₅ on InAs", "family": "amorphous insulators on silicon, germanium and other cubic channels", "design": {"channel": "InAs", "host": "Nb", "guest": null, "share": 0.2, "nitrogen": 0}, "what": "one periodic stack of amorphous Nb₂O₅ and InAs(001), with two interfaces", "formula": "In48Nb42As40O117", "method": "A stack is periodic, with two abrupt interfaces on InAs(001), and has no native oxide, interlayer, hydrogen or fixed charge. Both of the channel's faces end in In. The insulator has just enough extra anions to take the electrons of the faces' cut bonds. The insulator was melted and quenched between the faces by the learned potential PET-MAD, with every mass set to 25 u, under restraints that keep the channel whole, its back bonds free of anions, the anions apart and the film unpolarised. Then r²SCAN relaxed it for up to about eight steps at one k-point, with the channel's inner planes held, and lined up the two sides by the potentials at their atoms. The insulator's edges are medians over 6 cells of the glass alone, which PET-MAD quenched and r²SCAN relaxed. They are from PBE0 with 1/ε∞ of exact exchange, in one snapshot of PET-MAD's zero-point and 300 K vibrations. The channel's edges are HSE06's at r²SCAN's lattice, with the valence edge raised as spin–orbit coupling raises r²SCAN's. The code is our DFT code, but for the channel's lattice and spin–orbit shift and the glass's ε∞, which are VASP's.", "check_against_measurements": {"summary": "This method failed its check, against internal photoemission from one group on 12 channels and photoemission from seven groups on silicon. Between channels, a change in the insulator's conduction edge over the channel's valence edge was 0.68 eV off (root mean square), where 0.5 was allowed and predicting no change gives 0.70. A change of insulator was 0.69 eV off for electrons, against 0.64, and 0.87 for holes, against 0.92. Without silica, both were about twice as far off as predicting no change. Against internal photoemission, the conduction edges of insulators other than silica lay 0.5 eV too low on silicon, on average, and 0.5 eV too high on germanium. Barriers for holes were 0.7 eV too high on average, and Al₂O₃'s and HfO₂'s on silicon 0.9 to 2.3 eV too high. Nine of the alloy channels weren't compared, SiGe among them. The channel's gap, which the barrier for electrons subtracts, is unchecked, as are the density, the permittivity and the bonds.", "properties": {}}, "caveats": ["The potential feels no long-range field, and it sets where the ions near the interface end up, and so the interface's dipole. Melting eight pairs again in r²SCAN moved their mean barriers by up to 0.7 eV, and the standard errors leave that out.", "A stack has a gap if r²SCAN gives it over 0.3 eV at its one k-point. The others are averaged in, and the mean is unsound if they are the majority.", "By our own rule, a cell is partly crystallised if its cations' strongest Bragg peak is over half a perfect crystal's. Glassy ones have 0.15 to 0.4 of it, and some lie between.", "The hybrid's gaps of these glasses can miss those of real films by about 2 eV either way. Silica's is 9.9 eV against a measured 8.9 (Afanas'ev and Stesmans, 2000)."], "this_stack": {"electron_barrier_ev": 1.615, "hole_barrier_ev": 3.417, "r2scan_gap_at_one_k_point_ev": 1.102}, "mean_of_all_stacks": {"electron_barrier_ev": 1.996, "hole_barrier_ev": 3.036, "percent_with_a_gap": 100.0}, "partly_crystallised": false, "strongest_bragg_peak_of_the_cations": 0.233, "mean_atom_of_the_channel_faces": {"bonds_to_insulator_anions": 2.875, "bonds_to_insulator_cations": 0.125, "bonds_along_the_face": 0.0, "share_with_under_four_bonds": 0.0}, "largest_force_left_ev_angstrom": 0.243, "quench_ps": 13.8, "structure_from_learned_potential": {"lattice_angstrom": [[12.219, 0.0, 0.0], [0.0, 12.219, 0.0], [0.0, 0.0, 36.791]], "sites_fractional": [["In", 0.9305, 0.0486, 0.4312], ["In", 0.26, 0.2833, 0.4236], ["In", 0.0268, 0.5329, 0.4133], ["In", 0.2322, 0.7885, 0.4157], ["In", 0.5088, 0.0112, 0.4091], ["In", 0.7355, 0.2579, 0.4179], ["In", 0.4538, 0.4731, 0.4081], ["In", 0.7438, 0.7779, 0.4277], ["As", 0.13, 0.3799, 0.3739], ["As", 0.3575, 0.1287, 0.3767], ["As", 0.0967, 0.9033, 0.378], ["As", 0.3608, 0.6402, 0.3736], ["As", 0.6198, 0.3814, 0.3728], ["As", 0.8589, 0.1374, 0.3718], ["As", 0.6302, 0.8721, 0.3727], ["As", 0.8682, 0.6417, 0.3807], ["In", 0.002, 0.2511, 0.3329], ["In", 0.2425, 0.9951, 0.3338], ["In", 0.0018, 0.756, 0.3349], ["In", 0.2531, 0.5035, 0.3311], ["In", 0.4941, 0.2453, 0.3334], ["In", 0.7499, 0.9986, 0.3312], ["In", 0.4995, 0.7485, 0.3324], ["In", 0.7553, 0.5075, 0.3342], ["As", 0.125, 0.125, 0.2906], ["As", 0.375, 0.375, 0.2906], ["As", 0.125, 0.625, 0.2906], ["As", 0.375, 0.875, 0.2906], ["As", 0.625, 0.125, 0.2906], ["As", 0.875, 0.375, 0.2906], ["As", 0.625, 0.625, 0.2906], ["As", 0.875, 0.875, 0.2906], ["In", 0.0, 0.0, 0.2491], ["In", 0.25, 0.25, 0.2491], ["In", 0.0, 0.5, 0.2491], ["In", 0.25, 0.75, 0.2491], ["In", 0.5, 0.0, 0.2491], ["In", 0.75, 0.25, 0.2491], ["In", 0.5, 0.5, 0.2491], ["In", 0.75, 0.75, 0.2491], ["As", 0.125, 0.375, 0.2076], ["As", 0.375, 0.125, 0.2076], ["As", 0.125, 0.875, 0.2076], ["As", 0.375, 0.625, 0.2076], ["As", 0.625, 0.375, 0.2076], ["As", 0.875, 0.125, 0.2076], ["As", 0.625, 0.875, 0.2076], ["As", 0.875, 0.625, 0.2076], ["In", 0.0, 0.25, 0.1661], ["In", 0.25, 0.0, 0.1661], ["In", 0.0, 0.75, 0.1661], ["In", 0.25, 0.5, 0.1661], ["In", 0.5, 0.25, 0.1661], ["In", 0.75, 0.0, 0.1661], ["In", 0.5, 0.75, 0.1661], ["In", 0.75, 0.5, 0.1661], ["As", 0.125, 0.125, 0.1245], ["As", 0.375, 0.375, 0.1245], ["As", 0.125, 0.625, 0.1245], ["As", 0.375, 0.875, 0.1245], ["As", 0.625, 0.125, 0.1245], ["As", 0.875, 0.375, 0.1245], ["As", 0.625, 0.625, 0.1245], ["As", 0.875, 0.875, 0.1245], ["In", 0.9983, 0.0032, 0.0828], ["In", 0.2571, 0.2427, 0.082], ["In", 0.0092, 0.4898, 0.0856], ["In", 0.254, 0.7473, 0.0834], ["In", 0.4961, 0.0055, 0.0843], ["In", 0.7511, 0.2526, 0.0814], ["In", 0.4995, 0.4989, 0.081], ["In", 0.7498, 0.7497, 0.0844], ["As", 0.132, 0.3728, 0.0429], ["As", 0.3803, 0.1199, 0.0386], ["As", 0.1209, 0.8687, 0.0438], ["As", 0.3763, 0.6301, 0.0387], ["As", 0.6318, 0.3788, 0.0376], ["As", 0.8795, 0.1304, 0.038], ["As", 0.6151, 0.8728, 0.0469], ["As", 0.8846, 0.6203, 0.05], ["In", 0.0135, 0.2543, 0.9977], ["In", 0.2508, 0.9765, 0.0019], ["In", 0.0018, 0.7363, 0.0047], ["In", 0.2305, 0.5168, 0.0014], ["In", 0.5073, 0.2482, 0.9966], ["In", 0.7646, 0.9729, 0.0088], ["In", 0.5177, 0.7458, 0.9978], ["In", 0.7435, 0.5403, 0.0045], ["O", 0.3965, 0.8283, 0.5143], ["O", 0.5366, 0.0046, 0.7635], ["O", 0.781, 0.7109, 0.829], ["Nb", 0.5413, 0.8434, 0.8443], ["O", 0.337, 0.2452, 0.949], ["O", 0.5864, 0.5695, 0.8578], ["O", 0.2549, 0.3468, 0.8916], ["O", 0.6027, 0.1384, 0.4368], ["Nb", 0.9766, 0.3165, 0.464], ["O", 0.2903, 0.3824, 0.811], ["O", 0.0988, 0.7949, 0.6861], ["O", 0.1404, 0.4227, 0.7041], ["O", 0.569, 0.7366, 0.8102], ["O", 0.3338, 0.903, 0.8897], ["O", 0.5696, 0.414, 0.7117], ["O", 0.9389, 0.2944, 0.5149], ["Nb", 0.5358, 0.1042, 0.8036], ["Nb", 0.8706, 0.8747, 0.4973], ["O", 0.8631, 0.5101, 0.7432], ["Nb", 0.59, 0.0049, 0.9443], ["O", 0.6011, 0.0868, 0.9859], ["O", 0.7133, 0.3168, 0.8816], ["Nb", 0.2116, 0.1626, 0.9471], ["Nb", 0.6929, 0.0555, 0.4835], ["Nb", 0.5472, 0.6164, 0.9074], ["O", 0.5466, 0.2749, 0.9408], ["O", 0.93, 0.2418, 0.8906], ["O", 0.753, 0.3277, 0.5643], ["Nb", 0.8487, 0.5693, 0.658], ["O", 0.8021, 0.1507, 0.4628], ["O", 0.5968, 0.7293, 0.4565], ["O", 0.7233, 0.9907, 0.7181], ["O", 0.0892, 0.4467, 0.9135], ["O", 0.6059, 0.1456, 0.8484], ["Nb", 0.2134, 0.9976, 0.8765], ["Nb", 0.2249, 0.5486, 0.9006], ["O", 0.3781, 0.5235, 0.8944], ["Nb", 0.8412, 0.3846, 0.8618], ["O", 0.9566, 0.9876, 0.6982], ["O", 0.9915, 0.8962, 0.6211], ["Nb", 0.0928, 0.2002, 0.5937], ["O", 0.5478, 0.4812, 0.9302], ["Nb", 0.2402, 0.8163, 0.5154], ["O", 0.1093, 0.8956, 0.9016], ["O", 0.0752, 0.5847, 0.9793], ["O", 0.2026, 0.8591, 0.4709], ["O", 0.1345, 0.1353, 0.8982], ["O", 0.7329, 0.9311, 0.5132], ["O", 0.0864, 0.2675, 0.9442], ["O", 0.4372, 0.3026, 0.4325], ["O", 0.1641, 0.8941, 0.5543], ["Nb", 0.7062, 0.4752, 0.7331], ["O", 0.9768, 0.9624, 0.4767], ["O", 0.6797, 0.8864, 0.856], ["O", 0.8667, 0.3636, 0.4348], ["O", 0.6465, 0.5531, 0.7712], ["O", 0.7142, 0.1195, 0.918], ["O", 0.8023, 0.5187, 0.6123], ["O", 0.367, 0.662, 0.4674], ["O", 0.8428, 0.9024, 0.7901], ["O", 0.1815, 0.5387, 0.8491], ["O", 0.304, 0.4616, 0.4408], ["O", 0.5526, 0.4931, 0.5878], ["O", 0.4832, 0.7612, 0.8834], ["O", 0.9322, 0.3992, 0.9741], ["Nb", 0.9947, 0.4352, 0.7317], ["O", 0.6739, 0.6836, 0.9186], ["O", 0.775, 0.122, 0.5329], ["O", 0.8508, 0.6071, 0.959], ["Nb", 0.9747, 0.8442, 0.6737], ["Nb", 0.2845, 0.3211, 0.5214], ["O", 0.3965, 0.8541, 0.4274], ["O", 0.2631, 0.0204, 0.9453], ["O", 0.4978, 0.9734, 0.687], ["Nb", 0.5099, 0.2831, 0.6943], ["O", 0.7403, 0.3329, 0.7449], ["Nb", 0.8147, 0.2198, 0.774], ["Nb", 0.479, 0.8156, 0.468], ["O", 0.8909, 0.0951, 0.7619], ["O", 0.9395, 0.8693, 0.5458], ["O", 0.079, 0.4665, 0.7755], ["O", 0.8749, 0.469, 0.9019], ["Nb", 0.0345, 0.9507, 0.5764], ["Nb", 0.9726, 0.5115, 0.9449], ["O", 0.6731, 0.6854, 0.9867], ["O", 0.6759, 0.1588, 0.782], ["O", 0.2905, 0.8236, 0.9735], ["O", 0.95, 0.302, 0.7424], ["O", 0.8716, 0.999, 0.8652], ["O", 0.1497, 0.6392, 0.4389], ["Nb", 0.7952, 0.7625, 0.9501], ["O", 0.0574, 0.6391, 0.9039], ["Nb", 0.6759, 0.6097, 0.8198], ["O", 0.4893, 0.8919, 0.9548], ["O", 0.1324, 0.0621, 0.6062], ["Nb", 0.532, 0.256, 0.4712], ["O", 0.9491, 0.2579, 0.5973], ["O", 0.2363, 0.2553, 0.4797], ["Nb", 0.8626, 0.1024, 0.9034], ["O", 0.9521, 0.4807, 0.6789], ["Nb", 0.8653, 0.221, 0.5514], ["Nb", 0.3567, 0.806, 0.9294], ["Nb", 0.0096, 0.7812, 0.8996], ["O", 0.5791, 0.1384, 0.5044], ["Nb", 0.2301, 0.3726, 0.6676], ["O", 0.4347, 0.3091, 0.5092], ["O", 0.4952, 0.3213, 0.6395], ["O", 0.2695, 0.4828, 0.948], ["O", 0.4792, 0.1878, 0.7317], ["O", 0.155, 0.283, 0.6351], ["Nb", 0.146, 0.4211, 0.8193], ["O", 0.7771, 0.4865, 0.8309], ["Nb", 0.8569, 0.952, 0.7361], ["O", 0.1528, 0.1372, 0.9944], ["Nb", 0.2501, 0.5722, 0.472], ["O", 0.5153, 0.0786, 0.9088], ["Nb", 0.4321, 0.4158, 0.6083], ["O", 0.9853, 0.0949, 0.5601], ["O", 0.1776, 0.9714, 0.8326], ["O", 0.3408, 0.2999, 0.6893], ["O", 0.3146, 0.4737, 0.6388], ["O", 0.7331, 0.5538, 0.5377], ["Nb", 0.3319, 0.2641, 0.8481], ["O", 0.069, 0.4374, 0.4615], ["O", 0.4785, 0.9756, 0.8293], ["O", 0.6167, 0.1841, 0.6822], ["O", 0.7258, 0.5574, 0.6878], ["O", 0.0348, 0.1945, 0.4432], ["O", 0.4234, 0.4031, 0.9829], ["O", 0.781, 0.9426, 0.4473], ["O", 0.0111, 0.3913, 0.851], ["O", 0.9255, 0.0577, 0.943], ["O", 0.7162, 0.908, 0.9497], ["O", 0.4538, 0.6838, 0.9466], ["O", 0.3164, 0.1269, 0.8663], ["O", 0.8956, 0.709, 0.6533], ["Nb", 0.7062, 0.472, 0.5739], ["O", 0.8545, 0.7464, 0.4729], ["O", 0.839, 0.8214, 0.9981], ["O", 0.258, 0.6952, 0.9111], ["Nb", 0.4079, 0.394, 0.9332], ["O", 0.5541, 0.9498, 0.467], ["O", 0.1745, 0.2516, 0.5544], ["Nb", 0.5731, 0.0535, 0.7152], ["O", 0.3612, 0.3409, 0.5744], ["O", 0.8793, 0.8104, 0.7182], ["Nb", 0.5921, 0.2213, 0.8936], ["O", 0.9768, 0.8023, 0.8473], ["O", 0.2516, 0.4648, 0.5145], ["O", 0.4589, 0.3054, 0.8788], ["O", 0.8519, 0.2716, 0.8185], ["Nb", 0.8398, 0.8626, 0.8382], ["O", 0.2004, 0.6731, 0.516], ["O", 0.9669, 0.7838, 0.9507], ["O", 0.8459, 0.794, 0.9], ["O", 0.4254, 0.2073, 0.808], ["O", 0.6445, 0.3454, 0.4666], ["Nb", 0.087, 0.2973, 0.89], ["O", 0.1584, 0.2647, 0.8409]]}, "structure_after_r2scan": {"lattice_angstrom": [[12.219, 0.0, 0.0], [0.0, 12.219, 0.0], [0.0, 0.0, 36.791]], "sites_fractional": [["In", 0.941, 0.0354, 0.4283], ["In", 0.2664, 0.2698, 0.4239], ["In", 0.0303, 0.5195, 0.4129], ["In", 0.2391, 0.7723, 0.4157], ["In", 0.5124, 0.999, 0.4082], ["In", 0.7453, 0.2494, 0.4178], ["In", 0.4599, 0.4641, 0.4094], ["In", 0.7495, 0.7638, 0.4259], ["As", 0.1353, 0.3706, 0.3738], ["As", 0.3615, 0.1214, 0.3768], ["As", 0.1021, 0.8948, 0.3794], ["As", 0.367, 0.6314, 0.3742], ["As", 0.624, 0.375, 0.3737], ["As", 0.8646, 0.1321, 0.3708], ["As", 0.6347, 0.8646, 0.3716], ["As", 0.8725, 0.6318, 0.3802], ["In", 0.0026, 0.2511, 0.3328], ["In", 0.2407, 0.9927, 0.3341], ["In", 0.0017, 0.7544, 0.3353], ["In", 0.252, 0.5018, 0.3316], ["In", 0.4944, 0.244, 0.3338], ["In", 0.7492, 0.9977, 0.3312], ["In", 0.4983, 0.7471, 0.3324], ["In", 0.7535, 0.5046, 0.3341], ["As", 0.125, 0.125, 0.2906], ["As", 0.375, 0.375, 0.2906], ["As", 0.125, 0.625, 0.2906], ["As", 0.375, 0.875, 0.2906], ["As", 0.625, 0.125, 0.2906], ["As", 0.875, 0.375, 0.2906], ["As", 0.625, 0.625, 0.2906], ["As", 0.875, 0.875, 0.2906], ["In", 0.0, 0.0, 0.2491], ["In", 0.25, 0.25, 0.2491], ["In", 0.0, 0.5, 0.2491], ["In", 0.25, 0.75, 0.2491], ["In", 0.5, 0.0, 0.2491], ["In", 0.75, 0.25, 0.2491], ["In", 0.5, 0.5, 0.2491], ["In", 0.75, 0.75, 0.2491], ["As", 0.125, 0.375, 0.2076], ["As", 0.375, 0.125, 0.2076], ["As", 0.125, 0.875, 0.2076], ["As", 0.375, 0.625, 0.2076], ["As", 0.625, 0.375, 0.2076], ["As", 0.875, 0.125, 0.2076], ["As", 0.625, 0.875, 0.2076], ["As", 0.875, 0.625, 0.2076], ["In", 0.0, 0.25, 0.1661], ["In", 0.25, 0.0, 0.1661], ["In", 0.0, 0.75, 0.1661], ["In", 0.25, 0.5, 0.1661], ["In", 0.5, 0.25, 0.1661], ["In", 0.75, 0.0, 0.1661], ["In", 0.5, 0.75, 0.1661], ["In", 0.75, 0.5, 0.1661], ["As", 0.125, 0.125, 0.1245], ["As", 0.375, 0.375, 0.1245], ["As", 0.125, 0.625, 0.1245], ["As", 0.375, 0.875, 0.1245], ["As", 0.625, 0.125, 0.1245], ["As", 0.875, 0.375, 0.1245], ["As", 0.625, 0.625, 0.1245], ["As", 0.875, 0.875, 0.1245], ["In", 0.9964, 0.0046, 0.0824], ["In", 0.2556, 0.2439, 0.0814], ["In", 0.0077, 0.4905, 0.0843], ["In", 0.2518, 0.7507, 0.0827], ["In", 0.4946, 0.0063, 0.0836], ["In", 0.7489, 0.2548, 0.0803], ["In", 0.4988, 0.501, 0.0804], ["In", 0.7463, 0.7531, 0.0836], ["As", 0.1312, 0.3725, 0.0403], ["As", 0.3806, 0.1237, 0.0378], ["As", 0.1204, 0.8734, 0.0424], ["As", 0.3755, 0.6339, 0.0367], ["As", 0.628, 0.3827, 0.0351], ["As", 0.8805, 0.1333, 0.036], ["As", 0.6096, 0.8733, 0.0437], ["As", 0.8819, 0.6229, 0.0484], ["In", 0.0196, 0.2504, 0.994], ["In", 0.2467, 0.9899, 0.0], ["In", 0.0028, 0.737, 0.0038], ["In", 0.2386, 0.5117, 0.9987], ["In", 0.4952, 0.2608, 0.9931], ["In", 0.7588, 0.9788, 0.0076], ["In", 0.5122, 0.7466, 0.9934], ["In", 0.7403, 0.5457, 0.0026], ["O", 0.4074, 0.8059, 0.5128], ["O", 0.572, 0.9603, 0.7779], ["O", 0.782, 0.714, 0.8272], ["Nb", 0.5483, 0.8649, 0.8293], ["O", 0.3619, 0.2416, 0.9518], ["O", 0.5861, 0.5816, 0.8514], ["O", 0.2561, 0.3065, 0.9006], ["O", 0.6099, 0.1239, 0.4352], ["Nb", 0.9897, 0.3037, 0.4645], ["O", 0.2825, 0.3955, 0.8099], ["O", 0.1266, 0.7929, 0.6811], ["O", 0.1556, 0.3852, 0.7069], ["O", 0.5797, 0.7393, 0.7998], ["O", 0.3205, 0.9069, 0.8805], ["O", 0.5657, 0.3681, 0.7151], ["O", 0.9548, 0.272, 0.5153], ["Nb", 0.5359, 0.1154, 0.8033], ["Nb", 0.8855, 0.8572, 0.4944], ["O", 0.8649, 0.5031, 0.7251], ["Nb", 0.5886, 0.0203, 0.9405], ["O", 0.5949, 0.1028, 0.9812], ["O", 0.7173, 0.3246, 0.8794], ["Nb", 0.2284, 0.1718, 0.9394], ["Nb", 0.7058, 0.0381, 0.4817], ["Nb", 0.545, 0.6482, 0.8992], ["O", 0.5591, 0.3042, 0.9382], ["O", 0.9302, 0.2488, 0.8894], ["O", 0.7834, 0.2979, 0.5717], ["Nb", 0.8629, 0.541, 0.6656], ["O", 0.8109, 0.1348, 0.4602], ["O", 0.6014, 0.7114, 0.4533], ["O", 0.7407, 0.9449, 0.7195], ["O", 0.0898, 0.4517, 0.9087], ["O", 0.6067, 0.1729, 0.8422], ["Nb", 0.201, 0.0075, 0.87], ["Nb", 0.2129, 0.5711, 0.8967], ["O", 0.3344, 0.4956, 0.8809], ["Nb", 0.8413, 0.3942, 0.8577], ["O", 0.9616, 0.9734, 0.691], ["O", 0.9961, 0.8625, 0.6191], ["Nb", 0.1166, 0.1691, 0.596], ["O", 0.5104, 0.5097, 0.9193], ["Nb", 0.2514, 0.789, 0.5147], ["O", 0.1066, 0.9049, 0.9], ["O", 0.0734, 0.5848, 0.9766], ["O", 0.2098, 0.8368, 0.4713], ["O", 0.1278, 0.1367, 0.8946], ["O", 0.7494, 0.9145, 0.5111], ["O", 0.092, 0.2699, 0.9421], ["O", 0.4448, 0.2888, 0.4336], ["O", 0.1782, 0.8656, 0.5538], ["Nb", 0.6992, 0.4554, 0.7281], ["O", 0.988, 0.9489, 0.474], ["O", 0.6818, 0.9011, 0.8463], ["O", 0.8782, 0.3527, 0.4363], ["O", 0.659, 0.5523, 0.7638], ["O", 0.7127, 0.124, 0.9129], ["O", 0.8293, 0.5073, 0.6167], ["O", 0.3651, 0.6451, 0.4653], ["O", 0.8608, 0.9003, 0.7894], ["O", 0.1612, 0.5589, 0.8442], ["O", 0.3063, 0.4448, 0.4383], ["O", 0.5823, 0.4389, 0.6011], ["O", 0.4964, 0.7766, 0.8683], ["O", 0.9338, 0.3986, 0.9691], ["Nb", 0.0065, 0.4232, 0.7272], ["O", 0.6754, 0.6948, 0.9134], ["O", 0.793, 0.1068, 0.5302], ["O", 0.8485, 0.6115, 0.9568], ["Nb", 0.9937, 0.8245, 0.6731], ["Nb", 0.298, 0.2983, 0.5221], ["O", 0.4027, 0.845, 0.4272], ["O", 0.2766, 0.0278, 0.9368], ["O", 0.5069, 0.9291, 0.7017], ["Nb", 0.5132, 0.2303, 0.7024], ["O", 0.7547, 0.3271, 0.7457], ["Nb", 0.8223, 0.2071, 0.7731], ["Nb", 0.488, 0.8014, 0.4666], ["O", 0.9068, 0.0881, 0.7572], ["O", 0.9558, 0.8459, 0.5426], ["O", 0.0743, 0.4765, 0.7708], ["O", 0.8755, 0.479, 0.8976], ["Nb", 0.0473, 0.9207, 0.5756], ["Nb", 0.9698, 0.5168, 0.9428], ["O", 0.6677, 0.687, 0.9815], ["O", 0.6872, 0.1385, 0.7767], ["O", 0.2725, 0.8397, 0.9694], ["O", 0.9569, 0.2964, 0.7419], ["O", 0.8761, 0.0046, 0.862], ["O", 0.1531, 0.6236, 0.4375], ["Nb", 0.7929, 0.7707, 0.9495], ["O", 0.0532, 0.6479, 0.9036], ["Nb", 0.6757, 0.6189, 0.8133], ["O", 0.4761, 0.918, 0.9483], ["O", 0.1458, 0.0258, 0.6062], ["Nb", 0.5424, 0.2384, 0.4705], ["O", 0.9787, 0.2306, 0.5986], ["O", 0.245, 0.2387, 0.4803], ["Nb", 0.8625, 0.1079, 0.9], ["O", 0.9839, 0.4521, 0.6729], ["Nb", 0.8887, 0.1928, 0.552], ["Nb", 0.345, 0.8405, 0.9263], ["Nb", 0.0072, 0.7918, 0.8995], ["O", 0.5942, 0.1197, 0.5033], ["Nb", 0.2512, 0.3257, 0.6741], ["O", 0.4461, 0.2812, 0.5105], ["O", 0.4946, 0.2541, 0.647], ["O", 0.2679, 0.5045, 0.9426], ["O", 0.4938, 0.1385, 0.745], ["O", 0.1836, 0.2418, 0.6387], ["Nb", 0.1372, 0.4373, 0.8168], ["O", 0.7772, 0.4884, 0.8251], ["Nb", 0.8835, 0.9418, 0.7349], ["O", 0.1619, 0.1377, 0.9859], ["Nb", 0.2509, 0.5522, 0.4712], ["O", 0.5146, 0.1021, 0.9054], ["Nb", 0.4541, 0.3655, 0.6164], ["O", 0.0001, 0.0665, 0.56], ["O", 0.1467, 0.9847, 0.8279], ["O", 0.3474, 0.2421, 0.6999], ["O", 0.3415, 0.4262, 0.6484], ["O", 0.7355, 0.5132, 0.5432], ["Nb", 0.3304, 0.2749, 0.8457], ["O", 0.0806, 0.4264, 0.462], ["O", 0.4684, 0.0015, 0.8313], ["O", 0.6242, 0.1353, 0.6924], ["O", 0.7104, 0.5089, 0.6798], ["O", 0.0447, 0.1839, 0.4417], ["O", 0.4076, 0.4188, 0.9785], ["O", 0.7936, 0.9264, 0.4446], ["O", 0.0045, 0.3959, 0.846], ["O", 0.9204, 0.0596, 0.9398], ["O", 0.708, 0.915, 0.949], ["O", 0.4531, 0.7192, 0.9377], ["O", 0.305, 0.1325, 0.8574], ["O", 0.9075, 0.6826, 0.6635], ["Nb", 0.732, 0.4392, 0.5823], ["O", 0.8651, 0.7299, 0.47], ["O", 0.8325, 0.825, 0.9967], ["O", 0.2638, 0.7108, 0.9053], ["Nb", 0.3927, 0.403, 0.9281], ["O", 0.5669, 0.9325, 0.4657], ["O", 0.1949, 0.2228, 0.5564], ["Nb", 0.5935, 0.0048, 0.7276], ["O", 0.3816, 0.3176, 0.5781], ["O", 0.9297, 0.7999, 0.7243], ["Nb", 0.5926, 0.2397, 0.8937], ["O", 0.9807, 0.8001, 0.8471], ["O", 0.2678, 0.4415, 0.5134], ["O", 0.4558, 0.3136, 0.8772], ["O", 0.8501, 0.2616, 0.8177], ["Nb", 0.8463, 0.8647, 0.8369], ["O", 0.2032, 0.6475, 0.5154], ["O", 0.9627, 0.7877, 0.9504], ["O", 0.845, 0.8105, 0.8992], ["O", 0.4238, 0.2243, 0.8073], ["O", 0.6531, 0.3302, 0.4657], ["Nb", 0.0826, 0.3026, 0.8893], ["O", 0.1598, 0.2857, 0.8423]]}, "definitions": "The barrier for holes is the channel's valence edge less the insulator's, and that for electrons is the insulator's conduction edge less the channel's. By our own rule, the glass's valence edge passes over one filled level for every 20 anions, which in oxides usually puts it 0.2 to 0.7 eV under the highest, and with nitrogen can put it further. Its conduction edge passes over up to as many empty levels that are spread over fewer than ten atoms.", "run_times": ["r²SCAN and HSE06 on the channel's crystal in our DFT code (8 atoms): 52 s on 16 vCPUs (AMD EPYC).", "melt, quench and vibrations of the glass with PET-MAD, 6 runs (98 atoms): 1,696 to 1,790 s each on 4 vCPUs (Intel Xeon).", "r²SCAN relaxation of the glass in our DFT code, 6 runs (98 atoms): 217 to 749 s each on 16 vCPUs (AMD EPYC, Intel Xeon).", "levels of the glass in our DFT code, once with HSE06 and twice with dielectric-dependent PBE0, 6 runs (98 atoms): 242 to 459 s each on 16 vCPUs (AMD EPYC).", "melt and quench of the insulator on the channel with PET-MAD, 10 runs (247 atoms): 518 to 1,305 s each on 16 vCPUs (AMD EPYC, Intel Xeon).", "r²SCAN relaxation of the stack in our DFT code, 10 runs (247 atoms): 388 to 984 s each on 16 vCPUs (AMD EPYC, Intel Xeon)."]}